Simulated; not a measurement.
{"formula": "Na2AgCaBr5", "space_group": "Cmc2_1", "property": "relaxed structure and formation energy", "method": {"name": "r²SCAN+rVV10", "program": "dft"}, "notes": ["The hull is built from a list of measured and predicted phases of these elements, in the same method. Most of those were relaxed by a learned potential and then loosely by DFT, which in a few left the potential's cell as it was.", "In our tests the cohesive energies of 22 transition metals missed by 0.4 eV per atom on average, and a compound carries its elements' errors in proportion.", "A label such as Na1 counts that element's sites, in the structure's order.", "The formation energy is relative to bcc Na, fcc Ag, fcc Ca and solid Br₂.", "Our list of phases has no other structure of this formula, so none was compared.", "r²SCAN+rVV10 puts Cu's and Ag's filled d levels too high, so such a compound's gap is typically 1 to 2 eV too narrow, and can close."], "caution": "Some of these results are doubtful; see the notes after them.", "values": {"formation_energy_eV_per_atom": -1.616, "energy_above_hull_meV_per_atom": 47, "cohesive_energy_eV_per_atom": 3.29, "band_gap_eV": 3.28, "gap_is_direct": true, "least_direct_gap_eV": 3.28, "density_g_per_cm3": 3.77, "volume_Å3_per_atom": 29.05, "magnetic_order": "none", "dimensions_of_bonding": 3, "is_polar": true, "nearest_neighbours_Å": {"Ag–Br": 2.64, "Ca–Br": 2.85, "Na–Br": 2.96}, "neighbours": {"Na1": "6 Br (3 at 2.96, 2 at 2.99 and 1 at 3.00 Å) [NaBr₆ octahedron, angles 81 to 110°]", "Na2": "5 Br (2 at 3.01 and 3 at 3.02 Å)", "Ag": "5 Br (4 at 2.64 to 2.83 and 1 at 3.24 Å) [distorted AgBr₅ trigonal bipyramid]", "Ca": "6 Br at 2.85 to 2.90 Å [CaBr₆ octahedron, angles 86 to 94°]", "Br1": "2 Ag at 2.73 Å, 1 Ca at 2.85 Å and 1 Na at 3.00 Å", "Br2": "2 Ca at 2.86 Å and 1 Na at 2.96 Å", "Br3": "1 Ag at 2.83 Å, 2 Ca at 2.90 Å and 1 Na at 3.02 Å", "Br4": "1 Ca at 2.87 Å, 4 Na (2 at 2.99 and 2 at 3.02 Å) and 1 Ag at 3.24 Å", "Br5": "1 Ag at 2.64 Å and 4 Na (2 at 2.96 and 2 at 3.01 Å)"}, "shortest_distances_of_other_pairs_Å": {"Ag–Ca": 3.88, "Na–Ag": 3.96}, "lowest_mixture_of_other_formulas": [{"formula": "NaBr", "space_group": "Fm-3m", "share_of_atoms": 0.444, "formation_energy_eV_per_atom": -1.8, "structure_is_from": "the Materials Project"}, {"formula": "CaBr2", "space_group": "R-3m", "share_of_atoms": 0.333, "formation_energy_eV_per_atom": -2.298, "structure_is_from": "Alexandria"}, {"formula": "AgBr", "space_group": "Fm-3m", "share_of_atoms": 0.222, "formation_energy_eV_per_atom": -0.436, "structure_is_from": "the Materials Project"}], "energy_above_that_mixture_meV_per_atom": 47}, "structure": {"cell": {"a": 4.168, "b": 17.702, "c": 14.175}, "sites": [["Na", "4a", 0, 0.0722, 0], ["Na", "4a", 0, 0.1012, 0.3018], ["Ag", "4a", 0, 0.4243, 0.2148], ["Ca", "4a", 0, 0.2411, 0.612], ["Br", "4a", 0, 0.0808, 0.5909], ["Br", "4a", 0, 0.2381, 0.9763], ["Br", "4a", 0, 0.2676, 0.254], ["Br", "4a", 0, 0.4006, 0.6473], ["Br", "4a", 0, 0.4953, 0.3785]], "relaxed_in": "r²SCAN+rVV10", "before_relaxation": {"source": "a calculated one from the Alexandria database", "space_group": "Cmc2_1", "cell": {"a": 4.277, "b": 18.166, "c": 14.902}, "sites": [["Na", "4a", 0, 0.064, 0], ["Na", "4a", 0, 0.0805, 0.2762], ["Ag", "4a", 0, 0.4023, 0.2301], ["Ca", "4a", 0, 0.2513, 0.6139], ["Br", "4a", 0, 0.091, 0.6138], ["Br", "4a", 0, 0.2294, 0.9861], ["Br", "4a", 0, 0.2488, 0.2522], ["Br", "4a", 0, 0.4103, 0.6377], ["Br", "4a", 0, 0.492, 0.3729]]}}, "notes_on_the_results": {"notes": ["DFT reaches this structure both by itself and after a learned potential has taken the relaxation's first steps. No distortion of lower symmetry was looked for, except any that an order of spins or orbitals brings, so the crystal may be unstable against one.", "The crystal's relaxation moved far from the starting structure.", "Through its 6 Br, Na1 shares edges with 4 Na, 2 Ag and 2 Ca, and corners with 4 Na (Na–Br–Na 162 to 171°), 2 Ag and 1 Ca. Through its 5 Br, Na2 shares edges with 4 Na, 2 Ag and 2 Ca, and corners with 4 Na (Na–Br–Na 162 to 171°) and 1 Ag. Through its 5 Br, Ag shares edges with 4 Na and 2 Ca, and corners with 3 Na, 2 Ag (Ag–Br–Ag 100°) and 1 Ca. Through its 6 Br, Ca shares edges with 4 Na, 2 Ag and 2 Ca, and corners with 1 Na and 1 Ag.", "The CaBr₂ in the mixture lies 7 meV per atom below a measured form, which is in space group Pnnm (COD 4031227).", "No moments survive from a start with parallel spins.", "The band gap is direct, at Γ."], "on_the_method": {"known_error": "On compounds with a large volume per atom in our tests, it missed measured formation enthalpies by 0.06 eV per atom and volumes by 1.7% on average. Its competing phases and elements may have used any of our builds. Put on one zero, their energies agreed within 0.13 meV per atom in nine of ten, but about one magnetic run in fifty ended in another state."}}, "run_times": {"relaxation_and_ground_state": ["The learned potential PET-MAD, first guess at the structure, which DFT may not use (18 atoms): 16 s on 4 vCPUs (Intel Xeon).", "r²SCAN+rVV10 single point, 2 runs (18 atoms, 20 k-points, spin-polarised): 31 to 32 s each on 4 vCPUs (Intel Xeon).", "r²SCAN+rVV10 single point (18 atoms, 96 k-points): 13 s on 16 vCPUs (Intel Xeon).", "r²SCAN+rVV10 relaxation, 2 runs (18 atoms): 10 s (12 k-points, 6 steps) and 20 s (20 k-points, 7 steps) on 16 vCPUs (Intel Xeon).", "r²SCAN+rVV10 single point with band energies (18 atoms, 20 k-points, bands at 54 k-points): 15 s on 16 vCPUs (Intel Xeon).", "r²SCAN+rVV10 single point with band energies (18 atoms, 20 k-points, bands at 5 k-points): 20 s on 4 vCPUs (Intel Xeon).", "Together these used 22 vCPU-minutes."]}}